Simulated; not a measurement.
{"formula": "SrLaGe2", "space_group": "Pmc2_1", "property": "magnetic moments under pressure", "method": {"name": "r²SCAN, from cells of slightly less and more volume with the shape and atoms relaxed, at 0 K", "program": "dft", "known_error": "In our tests of r²SCAN on three strongly magnetic metals, the net moment's fall with pressure was within 12% of the measured one in two of them, but three times too small in YFe₂, and in 29 crystals whose d ln m/d ln V was 1 or more, another meta-GGA found no magnetic order in half, and typically differed by a factor of two in the rest."}, "notes": ["The remaining notes are on the crystal's structure and ground state.", "r²SCAN can give a metal moments that are too large, or that the real one lacks, and can choose the wrong order."], "caution": "The crystal's structure or ground state is in some doubt; see the notes after the results.", "values": {"log_moment_slope_with_log_volume": 2.46, "hydrostatic_bulk_modulus_GPa": 52.3}, "structure": {"cell": {"a": 4.145, "b": 6.155, "c": 8.672}, "sites": [["Sr", "2a", 0, 0.1321, 0], ["La", "2b", 0.5, 0.3602, 0.3632], ["Ge", "2a", 0, 0.3875, 0.6451], ["Ge", "2b", 0.5, 0.1396, 0.7133]], "relaxed_in": "r²SCAN", "starting_structure": "a calculated one from the Alexandria database"}, "ground_state": {"method": "r²SCAN", "program": "dft", "energy_above_hull_meV_per_atom": 60, "magnetic_order": "ferromagnetic", "kind_of_order_is_decided_in_this_method": false}, "notes_on_the_results": {"notes": ["With 2% less and more volume (steps of 0.02 in ln V), and the shape and atoms relaxed, in the same magnetic order, the pressure changes by +1.10 and −0.99 GPa, which is a bulk modulus of 52.3 GPa. Each 1% of volume changes a by 0.37%, b by 0.38% and c by 0.25%.", "The integral of the spin density's size, which is 0.19 μB per atom, changes by −4.78% when squeezed and by +5.07% when stretched, so d ln m/d ln V is 2.46. The net moment changes by −0.035 and +0.038 μB per formula unit.", "The remaining notes are on the crystal's structure and ground state.", "The magnetic order is undecided, since the lowest states are too close to rank with confidence."]}, "run_times": {"this_property": ["r²SCAN relaxation in a fixed cell, 8 runs (8 atoms, 400 k-points, spin-polarised): from 34 s to 1.9 min (both of those: 3 steps) on 16 vCPUs, summing to 9.3 min."]}}